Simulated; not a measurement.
{"formula": "VTe4I", "space_group": "P-1", "property": "relaxed structure and formation energy", "method": {"name": "r²SCAN+rVV10", "program": "dft", "known_error": "On layered crystals in our tests, it missed measured formation enthalpies by 0.08 eV per atom and volumes by 1.9% on average. Its competing phases and elements may have used any of our builds. Put on one zero, their energies agreed within 0.13 meV per atom in nine of ten, but about one magnetic run in fifty ended in another state."}, "notes": ["The values with spin–orbit coupling rest on a further run, with no atom moved. All the others leave it out.", "The hull is built from a list of measured and predicted phases of these elements, in the same method. Most of those were relaxed by a learned potential and then loosely by DFT, which in a few left the potential's cell as it was.", "In our tests the cohesive energies of 22 transition metals missed by 0.4 eV per atom on average, and a compound carries its elements' errors in proportion.", "A label such as Te1 counts that element's sites, in the structure's order.", "The formation energy is relative to bcc V, trigonal Te and solid I₂."], "caution": "Some of these results are doubtful; see the notes after them.", "values": {"formation_energy_eV_per_atom": -0.251, "energy_above_hull_meV_per_atom": 99, "cohesive_energy_eV_per_atom": 2.98, "band_gap_eV": 0.46, "gap_is_direct": false, "least_direct_gap_eV": 0.69, "density_g_per_cm3": 6.06, "volume_Å3_per_atom": 31.45, "magnetic_order": "none", "formation_energy_with_spin_orbit_eV_per_atom": -0.245, "band_gap_with_spin_orbit_eV": 0.41, "least_direct_gap_with_spin_orbit_eV": 0.63, "dimensions_of_bonding": 2, "is_polar": false, "nearest_neighbours_Å": {"Te–Te": 2.75, "V–Te": 2.75, "Te–I": 3.21}, "neighbours": {"V": "8 Te at 2.75 to 2.78 Å and 2 V at 3.24 and 3.25 Å [distorted VTe₈ square antiprism]", "Te1": "2 V at 2.75 Å, 1 Te at 2.78 Å and 1 I at 3.21 Å", "Te2": "2 V at 2.77 and 2.78 Å and 1 Te at 2.78 Å", "Te3": "1 Te at 2.75 Å, 2 V at 2.76 and 2.77 Å and 1 I at 3.31 Å", "Te4": "1 Te at 2.75 Å and 2 V at 2.76 Å", "I": "2 Te at 3.21 and 3.31 Å (88° apart)"}, "lowest_mixture_of_other_formulas": [{"formula": "Te", "share_of_atoms": 0.5}, {"formula": "VI2", "space_group": "P-3m1", "share_of_atoms": 0.25, "formation_energy_eV_per_atom": -0.852, "structure_is_from": "the Materials Project"}, {"formula": "VTe2", "space_group": "Pa-3", "share_of_atoms": 0.25, "formation_energy_eV_per_atom": -0.547, "structure_is_by_analogy": true}], "energy_above_that_mixture_meV_per_atom": 99}, "structure": {"cell": {"a": 6.488, "b": 7.797, "c": 9.079, "alpha": 110.33, "beta": 110.52, "gamma": 100.83}, "sites": [["V", "2i", 0.2505, 0.0025, 0.0012], ["Te", "2i", 0.0532, 0.8525, 0.174], ["Te", "2i", 0.1639, 0.3202, 0.1913], ["Te", "2i", 0.3192, 0.8434, 0.7058], ["Te", "2i", 0.3951, 0.6844, 0.9386], ["I", "2i", 0.3267, 0.1898, 0.5735]], "relaxed_in": "r²SCAN+rVV10", "before_relaxation": {"source": "a calculated one from the Open Quantum Materials Database", "space_group": "P-1", "cell": {"a": 6.477, "b": 8.194, "c": 9.181, "alpha": 107.71, "beta": 110.53, "gamma": 101.27}, "sites": [["V", "2i", 0.2502, 0.0009, 0.0005], ["Te", "2i", 0.0561, 0.8633, 0.1802], ["Te", "2i", 0.1605, 0.2982, 0.1757], ["Te", "2i", 0.3247, 0.8642, 0.7158], ["Te", "2i", 0.399, 0.7014, 0.9472], ["I", "2i", 0.3286, 0.183, 0.568]]}}, "notes_on_the_results": {"notes": ["DFT reaches this structure both by itself and after a learned potential has taken the relaxation's first steps. No distortion of lower symmetry was looked for, except any that an order of spins or orbitals brings, so the crystal may be unstable against one.", "With a gap as narrow as this crystal's, r²SCAN+rVV10 can put the wrong valley lowest, as it does in Ge.", "The strongest bonds, judged by their lengths, form layers, and the shortest contact between those is Te–Te at 3.74 Å.", "Another structure of this formula, one built by analogy with a form of TaTe₄I, in space group P-1 too, with much the same sites but 4% larger in volume, lies 11 meV per atom below the crystal. That structure has a formation energy of −0.261 eV per atom and 32.7 Å³ per atom, and is listed with 12 atoms in its primitive cell. On its own mesh of k-points, that structure's gap is 0.5 eV in r²SCAN+rVV10 (a full calculation may find another magnetic order, and a gap that differs by about 1 eV).", "No lower state came from starting with parallel or opposed spins.", "The band gap is indirect, from the zone-boundary point k = (0, 0.5, 0) to a point near k = (−0.27, 0.16, 0.12). The least direct gap lies at a point near k = (0.27, 0.06, −0.45). Here k is in the reciprocal axes of the conventional cell.", "In r²SCAN+rVV10, a gap as narrow as this crystal's is often half the real one, or less."]}, "run_times": {"relaxation_and_ground_state": ["The learned potential PET-OMat, first guess at the structure, which DFT may not use (12 atoms): 6 s on 4 vCPUs (AMD EPYC).", "r²SCAN+rVV10 single point, 6 runs (12 atoms): from 7 s (128 k-points) to 22 s (36 k-points, spin-polarised) on 16 vCPUs, summing to 83 s.", "r²SCAN+rVV10 single point, 2 runs (12 atoms, 36 k-points): 14 s (light settings) and 20 s on 4 vCPUs (Intel Xeon).", "r²SCAN+rVV10 relaxation, 5 runs (12 atoms): from 9 s (60 k-points, 2 steps) to 42 s (60 k-points, 11 steps) on 16 vCPUs (Intel Xeon), summing to 1.7 min.", "r²SCAN+rVV10 single point with band energies, 3 runs (12 atoms, 80 k-points): from 7 s (bands at 15 k-points) to 20 s (bands at 197 k-points) on 16 vCPUs, summing to 41 s.", "r²SCAN+rVV10+SOC single point with band energies (12 atoms, 36 k-points, bands at 15 k-points): 12 s on 16 vCPUs (AMD EPYC).", "Together these used 66 vCPU-minutes."]}}